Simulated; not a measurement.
{"formula": "Ga2Mo3O12", "space_group": "Pbcn", "property": "relaxed structure and formation energy", "method": {"name": "r²SCAN", "program": "dft", "known_error": "On oxides and halides in our tests, it missed measured formation enthalpies by 0.07 eV per atom and volumes by 1% on average. Its competing phases and elements may have used any of our builds. Put on one zero, their energies agreed within 0.13 meV per atom in nine of ten, but about one magnetic run in fifty ended in another state."}, "notes": ["A learned potential took the relaxation's first steps, and DFT finished it. No distortion of lower symmetry was looked for, except any that an order of spins or orbitals brings, so the crystal may be unstable against one.", "The hull is built from a list of measured and predicted phases of these elements, in the same method. Most of those were relaxed by a learned potential and then loosely by DFT, which in a few left the potential's cell as it was.", "In our tests the cohesive energies of 22 transition metals missed by 0.4 eV per atom on average, and a compound carries its elements' errors in proportion.", "A label such as Mo1 counts that element's sites, in the structure's order.", "The formation energy is relative to α-Ga, bcc Mo and O₂ molecules.", "Our list of phases has no other structure of this formula, so none was compared.", "In a wide-gap oxide of Ti, V, Nb, Ta, Mo or W, the gap in r²SCAN is typically 0 to 15% below the measured edge of absorption, by our tests."], "structure": {"cell": {"a": 12.714, "b": 9.2, "c": 9.273}, "sites": [["Ga", "8d", 0.1199, 0.2505, 0.0369], ["Mo", "4c", 0, 0.5231, 0.25], ["Mo", "8d", 0.1457, 0.0992, 0.3781], ["O", "8d", 0.0227, 0.1757, 0.4188], ["O", "8d", 0.0585, 0.3688, 0.884], ["O", "8d", 0.0976, 0.411, 0.1732], ["O", "8d", 0.1403, 0.0907, 0.903], ["O", "8d", 0.1755, 0.133, 0.1953], ["O", "8d", 0.2415, 0.1758, 0.4921]], "relaxed_in": "r²SCAN", "before_relaxation": {"source": "a guess, made by putting other elements into another crystal's structure, and relaxing or resizing it with learned potentials", "space_group": "Pbcn", "cell": {"a": 12.773, "b": 9.22, "c": 9.302}, "sites": [["Ga", "8d", 0.1193, 0.2502, 0.0358], ["Mo", "4c", 0, 0.5225, 0.25], ["Mo", "8d", 0.1458, 0.1008, 0.3796], ["O", "8d", 0.0241, 0.1773, 0.4242], ["O", "8d", 0.0602, 0.3684, 0.8813], ["O", "8d", 0.0962, 0.4112, 0.1708], ["O", "8d", 0.1413, 0.0888, 0.9046], ["O", "8d", 0.1727, 0.1344, 0.1963], ["O", "8d", 0.2422, 0.1773, 0.4919]]}}, "values": {"formation_energy_eV_per_atom": -2.079, "energy_above_hull_meV_per_atom": 0, "cohesive_energy_eV_per_atom": 5.41, "band_gap_eV": 4.21, "gap_is_direct": false, "least_direct_gap_eV": 4.28, "density_g_per_cm3": 3.79, "volume_Å3_per_atom": 15.95, "magnetic_order": "none", "dimensions_of_bonding": 3, "is_polar": false, "nearest_neighbours_Å": {"Mo–O": 1.76, "Ga–O": 1.93}, "neighbours": {"Ga": "6 O at 1.93 to 1.98 Å [GaO₆ octahedron]", "Mo1 and Mo2": "4 O at 1.76 Å [MoO₄ tetrahedron]", "O1, O2, O3, O4, O5 and O6": "1 Mo at 1.76 Å and 1 Ga at 1.93 to 1.98 Å (Mo–O–Ga 138 to 178°)"}, "shortest_distances_of_other_pairs_Å": {"Ga–Mo": 3.47}, "lowest_mixture_of_other_formulas": [{"formula": "MoO3", "space_group": "P2_1/c", "share_of_atoms": 0.706, "formation_energy_eV_per_atom": -2.069, "structure_is_from": "the Materials Project"}, {"formula": "Ga2O3", "space_group": "C2/m", "share_of_atoms": 0.294, "formation_energy_eV_per_atom": -2.087, "structure_is_from": "the Materials Project"}], "energy_above_that_mixture_meV_per_atom": -5}, "notes_on_the_results": {"notes": ["Through its 6 O, Ga shares corners with 6 Mo. Through its 4 O, each Mo shares corners with 4 Ga.", "The MoO₃ in the mixture lies 28 meV per atom below a measured form, which is in space group Pnma (COD 9014987).", "The relaxed crystal is itself among the listed phases, one built by analogy with a form of Al₂Mo₃O₁₂.", "No moments survive from a start with parallel spins.", "The band gap is indirect, from Γ to the zone-boundary point k = (0, 0.5, 0). The least direct gap lies at a point near k = (0, 0.25, 0). Here k is in the reciprocal axes of the conventional cell."]}, "run_times": {"relaxation_and_ground_state": ["The learned potential PET-MAD, first guess at the structure, which DFT may not use (68 atoms): 24 s on 4 vCPUs (AMD EPYC).", "r²SCAN single point, 2 runs (68 atoms): 27 s (8 k-points, spin-polarised) and 34 s (36 k-points) on 16 vCPUs (AMD EPYC).", "r²SCAN relaxation (68 atoms, 8 k-points, 5 steps): 22 s on 16 vCPUs (AMD EPYC).", "r²SCAN single point with band energies, 2 runs (68 atoms, 8 k-points): 31 s (bands at 15 k-points) and 78 s (bands at 48 k-points) on 16 vCPUs (AMD EPYC).", "Together these used 53 vCPU-minutes."]}}